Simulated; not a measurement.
{"formula": "Mg3TeSe2", "space_group": "Cc", "property": "band gap under pressure", "method": {"name": "r²SCAN+rVV10, from cells of slightly less and more volume with the shape and atoms relaxed, at 0 K", "program": "dft", "known_error": "In our tests of r²SCAN on nine mostly stiff crystals without moments, the gap's dE/d ln V was on average 1.0 eV from the measured one and its dE/dP 7 meV per GPa, though a soft crystal's error per GPa can be many times that."}, "notes": ["The slopes leave out spin–orbit coupling, which can change them.", "The remaining notes are on the crystal's structure and ground state.", "The gap in r²SCAN+rVV10 is typically 20 to 30% too narrow, by our tests.", "With spin–orbit coupling a gap in r²SCAN+rVV10 is usually too narrow, so it needn't be nearer the real one than the gap without."], "structure": {"cell": {"a": 7.461, "b": 12.939, "c": 7.452, "beta": 109.3}, "sites": [["Mg", "4a", 0, 0.0824, 0], ["Mg", "4a", 0.0262, 0.239, 0.5018], ["Mg", "4a", 0.031, 0.4057, 0.0222], ["Te", "4a", 0.3934, 0.086, 0.1308], ["Se", "4a", 0.3928, 0.2544, 0.6339], ["Se", "4a", 0.3947, 0.4175, 0.1332]], "relaxed_in": "r²SCAN+rVV10", "starting_structure": "a calculated one from the Alexandria database"}, "values": {"gap_slope_with_pressure_meV_per_GPa": 90.2, "gap_slope_with_log_volume_eV": -4.17, "least_direct_gap_slope_with_log_volume_eV": -4.35, "hydrostatic_bulk_modulus_GPa": 46.3}, "ground_state": {"method": "r²SCAN+rVV10", "program": "dft", "energy_above_hull_meV_per_atom": 27, "band_gap_eV": 2.95, "band_gap_with_spin_orbit_eV": 2.82, "magnetic_order": "none"}, "notes_on_the_results": {"notes": ["With 2% less and more volume (steps of 0.02 in ln V), and the shape and atoms relaxed, the pressure changes by +0.96 and −0.89 GPa, which is a bulk modulus of 46.3 GPa. Each 1% of volume changes a by 0.33%, b by 0.34% and c by 0.33%, and the angles too.", "The r²SCAN+rVV10 gap changes by +84 meV when squeezed and by −83 meV when stretched, so dE/d ln V is −4.17 eV and dE/dP is 90.2 meV per GPa.", "The least direct gap changes by +88 meV when squeezed and by −86 meV when stretched, so its dE/d ln V is −4.35 eV and its dE/dP is 93.9 meV per GPa."]}, "run_times": {"this_property": ["r²SCAN+rVV10 relaxation in a fixed cell, 7 runs (12 atoms, 5×5×5 k-mesh): from 15 s (1 step) to 34 s (3 steps) on 16 vCPUs (AMD EPYC), summing to 2.7 min.", "r²SCAN+rVV10 single point with band energies, 3 runs (12 atoms, 3×3×3 k-mesh, bands at 25 k-points): 24 to 26 s each on 4 vCPUs (Intel Xeon), summing to 75 s.", "Together these used 49 vCPU-minutes."]}}